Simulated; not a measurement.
{"formula": "ScCu2Sn2", "space_group": "I4/mmm", "property": "orbital make-up of the electronic states", "method": {"name": "r²SCAN, with Löwdin's projections of the states", "program": "our DFT code", "known_error": "In our tests on 61 crystals, our DFT code and VASP agreed within 0.05 eV on a centre and 1 point on a share nine times in ten, but another choice of orbitals often changes a share by 10 to 60% of itself, and typically moves a centre by 0.1 eV, or by 0.3 for an early metal's d and 0.7 for a metal's p."}, "notes": ["Our DFT code projects the states on free atoms' orbitals, made orthogonal by Löwdin's method, and our own script averages over energy, so counts and shares are approximate.", "A shell's centre is the mean energy of the middle 80% of its filled states, over all its element's atoms, and its marks are the means around their 10% and 90% points. Its count includes its share of the bonds, so a formally empty shell has one too.", "Energies are from the Fermi level, and states are counted down to −12 eV, or −17 for Sc 3d, Sn 5s and Sn 5p. A shell may have gaps between its marks, so its centre is a mean and needn't be a level. Weight in a distant band can pull a mark far out, and the centre too.", "Densities of states are of both spins, and are converged to about 5%, except beside narrow peaks and in dips. Those at the Fermi level are averaged over about 0.1 eV, so beside a steep edge they take in its tail.", "The rest of the states lies in shells that aren't named, such as most elements' outer s, or in no orbital, as between the atoms. Most metals' empty p shells aren't projected on, so their neighbours' counts and shares take in part of that weight.", "The d shell of Sc is wide enough to take in part of the neighbours' states, so its weight in the filled states and at the Fermi level can be too high.", "These states are calculated without spin–orbit coupling, which would split Sn 5p.", "The remaining notes are on the crystal's structure and ground state.", "r²SCAN puts grey tin, the reference for Sn, about 0.1 eV per atom too far below white tin, the metal (against the real difference in Mehl et al., arXiv:2010.07168). So a metal's formation energy can be about 0.1 eV too high for each Sn atom, as our fit to measured intermetallics also finds, with a wide scatter. That changes its energy above the hull only where elemental Sn is a competing phase."], "values": {"filled_shells": {"Sc 3d": {"electrons_per_atom": 1.9, "centre_eV": -1.82, "lower_mark_eV": -5.7, "upper_mark_eV": -0.3}, "Cu 3d": {"electrons_per_atom": 9.8, "centre_eV": -3.54, "lower_mark_eV": -4.4, "upper_mark_eV": -2.5}, "Sn 5s": {"electrons_per_atom": 1.4, "centre_eV": -8.34, "lower_mark_eV": -10.3, "upper_mark_eV": -3.1}, "Sn 5p": {"electrons_per_atom": 3.3, "centre_eV": -3.43, "lower_mark_eV": -6.6, "upper_mark_eV": -1.0}}, "states_at_the_fermi_level_per_eV_per_atom": 0.27, "mean_states_per_eV_per_atom_in_ranges_from_the_fermi_level": {"−1.5 to 0 eV": 0.43, "−0.3 to 0 eV": 0.24, "0 to 0.3 eV": 0.28, "0 to 1.5 eV": 0.52}, "shares_at_the_fermi_level_percent": {"Sc 3d": 53, "Sn 5p": 28, "Cu 3d": 8, "Sn 5s": 2, "the rest": 8}, "states_at_the_fermi_level_per_eV_per_atom_of_its_element": {"Sc 3d": 0.7, "Cu 3d": 0.056, "Sn 5s": 0.016, "Sn 5p": 0.19}}, "structure": {"cell": {"a": 4.086, "c": 11.596}, "sites": [["Sc", "2a", 0, 0, 0], ["Cu", "4d", 0, 0.5, 0.25], ["Sn", "4e", 0, 0, 0.3825]], "relaxed_in": "r²SCAN", "starting_structure": "a guess, made by putting other elements into a known structure and scaling its cell"}, "ground_state": {"method": "r²SCAN", "program": "our DFT code", "energy_above_hull_meV_per_atom": 201, "magnetic_order": "none"}, "notes_on_the_results": {"notes": ["Within 1.5 eV of the Fermi level the density of states, per eV and atom and averaged over about 0.1 eV, is highest (1.23) at the upper end of that range. Within 1.5 eV of the Fermi level it is lowest (0.23) at −0.30 eV."]}, "run_times": {"this_property": ["Our DFT code, r²SCAN single point with density of states (5 atoms, 9×9×9 k-mesh, 17×17×17 k-mesh for the density of states): 31 s on 4 vCPUs (AMD EPYC)."]}}